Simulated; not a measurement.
{"formula": "C4H10N8O8", "space_group": "P2_1/c", "property": "electric field gradients and quadrupole couplings", "method": {"name": "r²SCAN+rVV10", "program": "dft", "known_error": "In our tests on 74 crystals, 83 quadrupole couplings of various elements lay typically 10% from the measured ones, and within 25% four times in five, though small ones can be far off."}, "notes": ["The gradients are for atoms at rest. Vzz is the tensor's principal value of largest size. A coupling is the size of eQVzz/h, for the isotope's tabulated quadrupole moment Q (Stone, IAEA, INDC(NDS)-0833, 2021). A site's number counts its element's sites in the structure's order.", "Our tests had no ²H, and no ¹⁴N in a molecule. Where water or a CH₃, NH₃ or NH₄ group turns, a measured coupling is an average, and can be far smaller.", "The remaining notes are on the crystal's structure and ground state.", "In a crystal of molecules, the gap in r²SCAN+rVV10 was typically 35 to 45% narrower than by G₀W₀ in our tests."], "caution": "Some of these results are doubtful; see the notes after them.", "structure": {"cell": {"a": 7.597, "b": 6.284, "c": 12.989, "beta": 122.88}, "sites": [["C", "4e", 0.074, 0.0972, 0.0172], ["C", "4e", 0.2765, 0.0342, 0.025], ["H", "4e", 0.0069, 0.7216, 0.5516], ["H", "4e", 0.2336, 0.1034, 0.2161], ["H", "4e", 0.2374, 0.5454, 0.441], ["H", "4e", 0.3378, 0.1691, 0.4675], ["H", "4e", 0.3725, 0.5723, 0.6018], ["O", "4e", 0.0786, 0.1183, 0.7535], ["O", "4e", 0.1195, 0.5767, 0.9452], ["O", "4e", 0.3967, 0.7005, 0.2618], ["O", "4e", 0.4065, 0.511, 0.8582], ["N", "4e", 0.0248, 0.1632, 0.6478], ["N", "4e", 0.1345, 0.1836, 0.1353], ["N", "4e", 0.3984, 0.2186, 0.0349], ["N", "4e", 0.464, 0.695, 0.8558]], "relaxed_in": "r²SCAN+rVV10", "starting_structure": "a measured one from the Crystallography Open Database"}, "values": {"sites": {"C1": {"Vzz_1e21_V_per_m2": 3.06, "asymmetry": 0.64}, "C2": {"Vzz_1e21_V_per_m2": 3.53, "asymmetry": 0.53}, "H1": {"Vzz_1e21_V_per_m2": 2.58, "asymmetry": 0.03, "isotope": "2H", "quadrupole_coupling_size_MHz": 0.178, "highest_NQR_line_MHz": 0.135}, "H2": {"Vzz_1e21_V_per_m2": 2.64, "asymmetry": 0.27, "isotope": "2H", "quadrupole_coupling_size_MHz": 0.182, "highest_NQR_line_MHz": 0.149}, "H3": {"Vzz_1e21_V_per_m2": 2.77, "asymmetry": 0.09, "isotope": "2H", "quadrupole_coupling_size_MHz": 0.191, "highest_NQR_line_MHz": 0.148}, "H4": {"Vzz_1e21_V_per_m2": 3.16, "asymmetry": 0.22, "isotope": "2H", "quadrupole_coupling_size_MHz": 0.218, "highest_NQR_line_MHz": 0.176}, "H5": {"Vzz_1e21_V_per_m2": 2.64, "asymmetry": 0.06, "isotope": "2H", "quadrupole_coupling_size_MHz": 0.182, "highest_NQR_line_MHz": 0.14}, "O1": {"Vzz_1e21_V_per_m2": 21.3, "asymmetry": 0.91, "isotope": "17O", "quadrupole_coupling_size_MHz": 13.2, "highest_NQR_line_MHz": 3.54}, "O2": {"Vzz_1e21_V_per_m2": 20.9, "asymmetry": 0.93, "isotope": "17O", "quadrupole_coupling_size_MHz": 12.9, "highest_NQR_line_MHz": 3.46}, "O3": {"Vzz_1e21_V_per_m2": 20.6, "asymmetry": 0.98, "isotope": "17O", "quadrupole_coupling_size_MHz": 12.7, "highest_NQR_line_MHz": 3.39}, "O4": {"Vzz_1e21_V_per_m2": 21.6, "asymmetry": 0.75, "isotope": "17O", "quadrupole_coupling_size_MHz": 13.4, "highest_NQR_line_MHz": 3.69}, "N1": {"Vzz_1e21_V_per_m2": -0.89, "asymmetry": 0.64, "Vzz_axis": "at 82° to its shortest bond (to O)", "isotope": "14N", "quadrupole_coupling_size_MHz": 0.44, "highest_NQR_line_MHz": 0.401}, "N2": {"Vzz_1e21_V_per_m2": -10.4, "asymmetry": 0.86, "Vzz_axis": "at 82° to the line to its nearest atom, an H", "isotope": "14N", "quadrupole_coupling_size_MHz": 5.16, "highest_NQR_line_MHz": 4.97}, "N3": {"Vzz_1e21_V_per_m2": -10.5, "asymmetry": 0.84, "Vzz_axis": "at 76° to the line to its nearest atom, an H", "isotope": "14N", "quadrupole_coupling_size_MHz": 5.17, "highest_NQR_line_MHz": 4.96}, "N4": {"Vzz_1e21_V_per_m2": -1.11, "asymmetry": 0.47, "Vzz_axis": "at 75° to its shortest bond (to O)", "isotope": "14N", "quadrupole_coupling_size_MHz": 0.547, "highest_NQR_line_MHz": 0.474}}}, "ground_state": {"method": "r²SCAN+rVV10", "program": "dft", "energy_above_hull_meV_per_atom": 599, "magnetic_order": "none"}, "notes_on_the_results": {"notes": ["By Löwdin's projections, N2's p orbital along the axis of Vzz holds 1.63 electrons, and the two across it 1.17 each on average; N3's p orbital along the axis of Vzz holds 1.61 electrons, and the two across it 1.16 each on average; N4's p orbital along the axis of Vzz holds 1.16 electrons, and the two across it 1.02 each on average. These counts move charge from anions to cations, so they compare only between sites with like neighbours, and to about 0.03 electron. In our tests such counts followed large changes of a gradient, but not always those of about 10%.", "Where the asymmetry is near 1, Vzz's sign and axis say little.", "The remaining notes are on the crystal's structure and ground state.", "Its volume ends 6% smaller than in the measured structure from which it began. The calculation leaves out thermal and zero-point expansion."]}, "run_times": {"this_property": ["r²SCAN+rVV10 single point with electric field gradients (60 atoms, 72 k-points): 15 s on 16 vCPUs (Intel Xeon).", "r²SCAN+rVV10 single point (60 atoms, 72 k-points): 30 s on 16 vCPUs (Intel Xeon).", "Together these used 12 vCPU-minutes."]}}